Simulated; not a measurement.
{"formula": "BaY4Si5O17", "space_group": "P2_1/m", "property": "doping limits", "method": {"name": "r²SCAN supercells of the charged native defects, at one k-point, corrected for their size, and set against HSE06's band edges", "program": "VASP 6.6.1, with our DFT code for the band edges and the permittivity, and pydefect 0.10.1 for the correction", "known_error": "Where two crystals' limits differed by 0.75 eV or more, the one with the lower value had reached the higher measured carrier density in 26 of 26 p-type pairs, mostly against three oxides, and 36 of 47 n-type ones, and in wide gaps the limits can be too hopeful by 0.7 eV or more."}, "notes": ["A limit is the Fermi level at which the first of these native defects costs nothing, and says nothing of whether a dopant dissolves or is shallow.", "Aligned by the mean electrostatic potential, HSE06's valence-band top lies 0.81 eV below r²SCAN's, and its conduction-band bottom 0.28 eV above r²SCAN's, whose gap is 5.56 eV with the supercell's settings. HSE06 can make a gap this wide too narrow, and both limits too hopeful. In our tests the limits were up to 0.7 eV too hopeful in main-group oxides and nitrides, and the gaps fell shortest in salts, while those of titanates and a tantalate were about right. The chemical potentials are bounded by the crystal's competing phases, calculated in our DFT code with r²SCAN at 0 K, and by O₂ at 1000 K and 1 bar, with free energies from CODATA and the NIST-JANAF tables. Any lower form of its own formula is ignored.", "The remaining notes are on the crystal's structure and ground state.", "The gap in r²SCAN is typically 20 to 30% too narrow, by our tests."], "values": {"host_band_gap_eV": 6.64, "p_type_limit_above_valence_band_eV": null, "n_type_limit_below_conduction_band_eV": null, "growth_for_these_limits": "the best for each doping"}, "structure": {"cell": {"a": 5.542, "b": 19.794, "c": 6.881, "beta": 106.65}, "sites": [["Ba", "2e", 0.2433, 0.25, 0.3107], ["Y", "4f", 0.3011, 0.0389, 0.6182], ["Y", "4f", 0.3523, 0.6584, 0.0185], ["Si", "2e", 0.0644, 0.25, 0.7807], ["Si", "4f", 0.1968, 0.0608, 0.0956], ["Si", "4f", 0.2284, 0.6358, 0.4927], ["O", "2a", 0, 0, 0], ["O", "2e", 0.3559, 0.25, 0.9186], ["O", "2e", 0.8665, 0.25, 0.9142], ["O", "4f", 0.0184, 0.1837, 0.6304], ["O", "4f", 0.0437, 0.1284, 0.1151], ["O", "4f", 0.1031, 0.5635, 0.5188], ["O", "4f", 0.3624, 0.6735, 0.703], ["O", "4f", 0.3696, 0.0732, 0.9412], ["O", "4f", 0.3741, 0.0342, 0.3131], ["O", "4f", 0.4194, 0.6295, 0.3516]], "relaxed_in": "r²SCAN", "starting_structure": "a calculated one from the Materials Project"}, "ground_state": {"method": "r²SCAN", "program": "our DFT code", "energy_above_hull_meV_per_atom": 0, "magnetic_order": "none"}, "notes_on_the_results": {"notes": ["The limits are from vacancies of Ba, Y, Si and O; the vacancies of whole Si₃O₁₀ and Si₂O₇ ions; interstitial Ba, Y, Si and O; the antisites O on Ba, O on Y, O on Si, Ba on O, Y on O, Y on Ba, Si on O, Si on Y, Ba on Y and Y on Si. Of the sites of O, only three were calculated. Net charges are in brackets, with any spin. With its electrons paired, each is taken at its usual charges, or, if it has none, at growing charges of both signs, up to one that is too great for it, and beyond 4 only as far as its ions' full charges lead. Unpaired electrons are tried where one of those states has a level for them. A listed state needn't be the defect's stable one anywhere in the gap, and at a high charge may include carriers that the host traps beside it. No molecular ion was calculated as an interstitial. The supercell has 162 atoms, and its images lie 10.0 Å apart. There, at one mean-value k-point, away from Γ, VASP relaxed 179 defect structures with PBEsol, and then, with r²SCAN, each defect's best at each charge that it held. A relaxation stops, often at its first step in the second functional, once it is predicted to gain under 4 meV more in the first or 8 meV in the second, and that gain is counted. One that runs out of steps may have up to 50 meV left. The size correction (after Kumagai and Oba) uses a static permittivity of 8.8 to 10.8 by axis.", "p-type limit: not settled, since a calculation gave no energy for Si on Y (+), which might pin first. The structures that did settle put it at 1.57 eV or more, counted from the valence-band top into the gap. With the Fermi level at that value, the O vacancy (2+) costs nothing. This is with chemical potentials, counted from the elements at 0 K, of −6.34 eV for Ba, −8.57 eV for Y, −6.86 eV for Si and −1.10 eV for O, in equilibrium with O₂ gas at 1000 K and 1 bar, solid Y₂Si₂O₇ from the Materials Project, solid BaY₂Si₃O₁₀ from the Materials Project and solid SiO₂ from the Materials Project.", "In that growth, with the Fermi level at the valence-band top, the formation energies, in the order in which the donors would pin it, are −3.15 eV for the O vacancy (2+), −1.44 eV for Y on Ba (+), −3.52 eV for Ba on O (4+), −1.87 eV for interstitial Si (4+), −2.79 eV for Si on O (6+), −2.73 eV for the Si₂O₇ vacancy (6+), −1.21 eV for the Si₃O₁₀ vacancy (8+), −0.66 eV for Si on O (5+, spin 1/2), −0.28 eV for interstitial Y (3+), 0.17 eV for the Si₂O₇ vacancy (5+, spin 1/2), 0.77 eV for the Si₃O₁₀ vacancy (7+, spin 1/2), 0.73 eV for Si on O (4+), 0.77 eV for Ba on O (3+, spin 1/2), 1.58 eV for interstitial Si (3+, spin 1/2), 2.20 eV for Y on O (4+, spin 1/2), 1.72 eV for interstitial Ba (2+), 3.84 eV for Y on O (3+), 4.03 eV for Si on O (3+, spin 1/2), 3.89 eV for interstitial Y (2+, spin 1/2), 2.83 eV for the O vacancy (+, spin 1/2), 6.78 eV for Ba on O (2+), 7.61 eV for Si on O (2+), 7.87 eV for Y on O (2+, spin 1/2), 6.80 eV for interstitial Ba (+, spin 1/2), 7.80 eV for O on Y (+, spin 1), 11.89 eV for Ba on O (+, spin 1/2), 11.99 eV for Si on O (+, spin 1/2) and 12.74 eV for Y on O (+). For a lower form of Ba on O (2+) and Y on O (5+) there is only a rough estimate from PBEsol, by which each would pin the Fermi level later. Around the O vacancy (2+), its 2 nearest Si (at first 1.63 Å away) move about 0.9 Å outwards.", "n-type limit: not settled, since a calculation gave no energy for the Si vacancy (4−) and interstitial O (2−), which might pin first. The structures that did settle put it at 1.26 eV or more, counted from the conduction-band bottom into the gap. With the Fermi level at that value, the Ba vacancy (2−) costs nothing. This is with chemical potentials, counted from the elements at 0 K, of −2.53 eV for Ba, −2.98 eV for Y, 0.00 eV for Si and −4.66 eV for O, in equilibrium with elemental Si, solid Y₂Si₂O₇ from the Materials Project, solid BaY₂Si₃O₁₀ from the Materials Project and solid Y₂SiO₅ from the Materials Project.", "In that growth, with the Fermi level at the conduction-band bottom, the formation energies, in the order in which the acceptors would pin it, are −2.52 eV for the Ba vacancy (2−), −1.89 eV for the Y vacancy (3−), −0.44 eV for Ba on Y (−), −1.12 eV for O on Ba (4−), 0.24 eV for O on Si (6−), 0.54 eV for O on Ba (3−, spin 1/2), 0.83 eV for O on Y (4−, spin 1/2), 0.28 eV for Y on Si (−), 0.59 eV for Si on O (2−), 2.30 eV for O on Si (5−, spin 1/2), 3.04 eV for O on Si (4−), 2.87 eV for Si on O (3−, spin 1/2), 3.92 eV for Si on O (4−), 3.72 eV for O on Y (3−), 2.76 eV for the Y vacancy (2−, spin 1/2), 3.78 eV for O on Ba (2−), 7.86 eV for Ba on O (4−), 6.31 eV for O on Si (3−, spin 1/2), 7.44 eV for Ba on O (3−, spin 1/2), 2.55 eV for Si on O (−, spin 1/2), 7.82 eV for Y on O (3−), 6.38 eV for Y on O (2−, spin 1/2), 3.48 eV for the Ba vacancy (−, spin 1/2), 7.47 eV for O on Y (2−, spin 1/2), 7.53 eV for Ba on O (2−), 9.46 eV for O on Si (2−), 8.08 eV for Y on O (−), 8.53 eV for Ba on O (−, spin 1/2), 9.01 eV for O on Ba (−, spin 1/2), 11.29 eV for O on Y (−) and 13.39 eV for O on Si (−, spin 1/2). Where a defect costs more at a greater charge, by these energies it never takes that charge with the Fermi level in the gap. For O on Y (5−), a lower form of O on Si (6−), a lower form of O on Si (3−, spin 1/2), a lower form of Y on O (3−) and a lower form of Si on O (4−) there is only a rough estimate from PBEsol, by which each would pin the Fermi level later. Around the Ba vacancy (2−), its 8 nearest O (at first 2.68 to 3.11 Å away) move by up to 0.7 Å outwards.", "O on Ba (2+), O on Ba (+), O on Y (3+), O on Y (2+), O on Si (2+) and O on Si (+) are left out, since each doesn't hold that charge here, and takes electrons from the valence band or from distant atoms. Si on O (5−) is left out, since it doesn't hold that charge here, and gives electrons to the conduction band or to distant atoms. Whether a defect holds a charge was tested only in PBEsol or r²SCAN, so a state that is left out might be held with the Fermi level between r²SCAN's band edge and HSE06's. One of the runs for each of O on Y (+, spin 1), O on Si (2+), Y on O (5+), Si on O (6+), O on Ba (4−), O on Ba (3−, spin 1/2), O on Y (3−), O on Y (5−), O on Si (6−), Ba on O (3−, spin 1/2) and Si on O (4−) gave no usable energy, so a cheaper form may have been missed. A hole or an electron in a wide orbital that is made of a band's own states is taken to move with that band's edge from r²SCAN to HSE06. The formation energies above include that change, which is 0.81 eV for O on Y (+, spin 1) and 0.81 eV for the Ba vacancy (−, spin 1/2)."]}, "run_times": {"this_property": ["Our DFT code, r²SCAN single point (54 atoms, 12 k-points): 11 s on 16 vCPUs (AMD EPYC).", "Our DFT code, HSE06 single point with band energies (54 atoms, 10 k-points, bands at 2 k-points): 4.4 min on 32 vCPUs (AMD EPYC).", "Our DFT code, r²SCAN single point with band energies (54 atoms, 24 k-points, bands at 4 k-points): 20 s on 16 vCPUs (AMD EPYC).", "Our DFT code, r²SCAN DFPT Γ-point phonons, permittivity and Born charges with their ground state (54 atoms, 12 k-points, further k-points of its own for the field's response): 5.2 min on 16 vCPUs (AMD EPYC).", "pydefect, finite-size charge corrections, 215 runs: 2 to 5 s each on 4 vCPUs, summing to 11 min.", "Our DFT code, r²SCAN DFPT permittivity and Born charges with their ground state (54 atoms, 12 k-points, further k-points of its own for the field's response): 57 s on 16 vCPUs (AMD EPYC).", "Our DFT code, RPA@r²SCAN dielectric matrix at one q-point with its ground state (54 atoms, 3 k-points, 3,017 empty bands, 100 eV screening cutoff): 6.1 min on 16 vCPUs (AMD EPYC).", "Our DFT code, DD-RSH-CAM single point (54 atoms, 10 k-points): 3.6 min on 32 vCPUs (AMD EPYC).", "Our DFT code, DD-RSH-CAM's screened stand-in single point with band energies (54 atoms, 10 k-points, bands at 2 k-points): 4.0 min on 32 vCPUs (AMD EPYC).", "Its runs, timed or not, include those on the perfect crystal, and any on an element, but not those behind its hull of competing phases."]}}